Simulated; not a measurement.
{"formula": "La2Pt2Sn", "space_group": "P4/mbm", "property": "electric field gradients and quadrupole couplings", "method": {"name": "r²SCAN", "program": "dft", "known_error": "These runs use's own PAW data, which differ from the ground state's."}, "notes": ["The gradients are for atoms at rest. Vzz is the tensor's principal value of largest size. A coupling is the size of eQVzz/h, for the isotope's tabulated quadrupole moment Q (Stone, IAEA, INDC(NDS)-0833, 2021).", "Spin–orbit coupling is left out, which can move the gradients at and beside Pt and Sn. In our tests it moved some heavy elements' by next to nothing, and Bi's in Bi₂Se₃ by over half.", "We haven't compared a gradient at Pt with measurement, so the known error doesn't cover it."], "caution": "Some of these results are doubtful; see the notes after them.", "values": {"sites": {"La": {"Vzz_1e21_V_per_m2": -5.76, "asymmetry": 0.74, "isotope": "139La", "quadrupole_coupling_size_MHz": 28.7, "highest_NQR_line_MHz": 5.78}, "Pt": {"Vzz_1e21_V_per_m2": 33.7, "asymmetry": 0.25, "Vzz_axis": "along c"}, "Sn": {"Vzz_1e21_V_per_m2": 3.03, "asymmetry": 0.0}}}, "structure": {"cell": {"a": 7.937, "c": 3.93}, "sites": [["La", "4g", 0.1752, 0.6752, 0], ["Pt", "4h", 0.3713, 0.8713, 0.5], ["Sn", "2b", 0, 0, 0.5]], "relaxed_in": "r²SCAN", "starting_structure": "a calculated one from the Alexandria database"}, "ground_state": {"method": "r²SCAN", "program": "dft", "energy_above_hull_meV_per_atom": 15, "magnetic_order": "none"}, "notes_on_the_results": {"notes": ["By Löwdin's projections in the DFT code, Pt's d orbitals hold 9.04 electrons, and dxy + dx²−y² − (dxz + dyz)/2 − dz² is +0.03, with z along the axis of Vzz. These counts move charge from anions to cations, so they compare only between sites with like neighbours, and to about 0.03 electron. A positive imbalance makes Vzz more positive, but uneven p orbitals, which aren't counted, often outweigh it.", "The gradient at Pt is what is left of large parts that cancel.", "At La and Sn, a coarser mesh of k-points may change the gradient by up to a quarter, or by 0.04 × 10²¹ V/m² where it is small."]}, "run_times": {"this_property": ["r²SCAN single point with electric field gradients (10 atoms, 1,584 k-points): 1.7 min on 4 vCPUs (Intel Xeon).", "r²SCAN single point with electric field gradients on a coarser k-mesh as a check (10 atoms, 704 k-points): 52 s on 4 vCPUs (Intel Xeon).", "r²SCAN single point (10 atoms, 350 k-points): 30 s on 4 vCPUs (AMD EPYC).", "Together these used 12 vCPU-minutes."]}}